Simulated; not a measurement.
{"step": "Ir(cyclo[CH2CHCHCHCHCH])* → Ir* + cyclo[CH2CHCHCHCHCH]*", "face": "Ir(211)", "about": "Part of a network of reactions for the thermal atomic layer deposition of Ir on itself. The slab was cut from the crystal at rev-vdW-DF2's lattice (a = 3.859 Å), and is 8.5 Å thick, with its lowest 50% of atoms held. It has (111) terraces three atoms wide, between (100) steps. In rev-vdW-DF2's tests of this slab with Cl, CO and an adatom, a finer k-mesh than the energies' moved an energy of adsorption by up to 0.008 eV (0.4%), a wider cell (where the site was the same) by 0.009 eV (0.5%), and more held layers by 0.02 eV (1.2%), where the percentages are of those energies' mean size.", "method": "Plane-wave PAW DFT in our DFT code. rev-vdW-DF2 made the structures and vibrations, from starts that learned potentials proposed, and r²SCAN+rVV10, optB88-vdW and RPBE are single points on those structures. optB88-vdW is close kin to rev-vdW-DF2, so their agreement shows little, and RPBE has no dispersion, so it binds large fragments too weakly. A star marks what is adsorbed. Each fragment is alone in its cell on a clean face, where a film that grows is crowded and rough. Energies are electronic, with no zero-point energy unless they say so. The slab is Ir72, with its lowest 36 atoms held, in a cell of 1.09 nm² by 25 Å, with a dipole correction. Its k-mesh is 2×2 shifted for structures and 3×3 shifted for energies, which are extrapolated from a Gaussian smearing of 0.2 eV. Each energy had a search for lower electronic states. rev-vdW-DF2's also tested for a magnet, and the other methods have spin only where it found one. Wavenumbers are with the slab held still, so by the reduced mass the stretch of a bond to one of its atoms is too low, by up to about half where that atom is much the lighter. Reactants and products are each at their lowest found, and apart, from runs that aren't among those timed here. Atoms count as bonded within 1.22 times the sum of their covalent radii plus 0.1 Å, and hollows of different stacking aren't told apart.", "search": "The learned potential PET-MAD began 32 scans, and refined the lowest, which it also tried at 24 other places. Another learned potential climbed from 32 copies of the lowest tops. DFT tried 2 of the lowest paths, and a lower one may exist. Moves between sites and conformers are taken to be faster than the step. One calculator jumped between all these structures, which is the likely cause of any warning on its trajectory's energy.", "known_errors": ["Against 15 barriers of small molecules on Ru, Rh, Ir and NiAl, derived from measurements (three are those of functionals that match molecular beams, one of them RPBE), the mean absolute error was 0.41 eV (46% of the mean size) in rev-vdW-DF2, 0.50 (55%) in r²SCAN+rVV10, 0.35 (39%) in optB88-vdW and 0.16 (18%) in RPBE. On average rev-vdW-DF2 put the 7 from the gas 0.56 eV (77%) too low, the 5 splittings on the surface 0.29 eV (31%) too low and the 3 recombinations 0.28 eV (22%) too high. In rev-vdW-DF2, 29 differences between them of over 0.2 eV (0.87 on average) were 58% off, and 86% had the right sign. So rev-vdW-DF2 missed our pass mark (0.2 eV and 25%, with differences under 50% off and 85% right in sign). RPBE met it. Trends between faces are barely tested. No measured case had a halogen, a precursor or a large ligand, or was on Mo or a silicide.", "In all 26 whole reactions that were checked against tabulated enthalpies (of metal halides, carbonyls and RuO₄), all four methods put the way from the gaseous precursor to the film too far uphill, by a mean 1.6 to 1.9 eV a molecule (47% to 57% of the mean size). Their spread doesn't show this error, and how it's shared among the steps is unknown.", "A random 162 steps were searched again on PET-MAD alone, about three times as hard and from another seed. In rev-vdW-DF2 its top was over 0.1 eV lower (about 14% of a typical barrier) in 24, and that much higher in 11. Only 10 of the lower ones were converged saddles that lead to the products, and those were at most 0.5 eV lower.", "As a test of the program alone, VASP made r²SCAN+rVV10 single points on the same structures for 1099 steps of smaller fragments without spin. Its barriers differed from our DFT code's by a mean 0.004 eV (0.6% of their mean size), and by at most 0.03."], "outcome": "The top is a saddle that was converged on DFT's forces, with a negative curvature along its mode. DFT relaxations from its two sides gave the structures before and after it. Those could stop at 0.05 eV/Å, so either may be a shelf and no true minimum.", "top_above_the_reactants_eV": {"rev-vdW-DF2": 0.89, "r²SCAN+rVV10": 0.91, "optB88-vdW": 0.94, "RPBE": 1.07, "range": "0.18 eV, 19% of their mean size (0.05 eV without RPBE)"}, "reaction_energy_eV": {"rev-vdW-DF2": -0.04, "r²SCAN+rVV10": -0.05, "optB88-vdW": -0.02, "RPBE": 0.01, "range": "0.06 eV, of values near zero (0.03 eV without RPBE)", "signs": "too near zero to tell"}, "rates": {"about": "By transition-state theory, at kT/h over the highest in free energy of the top and the two sides, with no tunnelling, diffusion or count of equivalent paths. Where two fragments meet, a constant is per site, and is to be multiplied by both coverages. The adsorbate's atoms vibrate harmonically on a rigid slab, with imaginary modes and those under 50 cm⁻¹ raised to that, which understates the entropy of what is loosely bound.", "°C": [200, 300, 400], "forward": {"rev-vdW-DF2_zero_point_change_to_the_top_eV": -0.06, "rev-vdW-DF2_prefactor_over_the_top_at_300_°C_per_s": "6.7e+12", "log10_rate_constant_per_s": {"rev-vdW-DF2": [3.9, 5.4, 6.6], "r²SCAN+rVV10": [3.7, 5.3, 6.5], "optB88-vdW": [3.4, 5.1, 6.3], "RPBE": [2.0, 3.9, 5.3], "range": [1.9, 1.5, 1.3], "range_without_RPBE": [0.5, 0.3, 0.3]}}, "backward": {"rev-vdW-DF2_zero_point_change_to_the_top_eV": -0.09, "rev-vdW-DF2_prefactor_over_the_top_at_300_°C_per_s": "1.1e+13", "log10_rate_constant_per_s": {"rev-vdW-DF2": [4.0, 5.6, 6.8], "r²SCAN+rVV10": [3.7, 5.4, 6.5], "optB88-vdW": [3.8, 5.5, 6.6], "RPBE": [2.6, 4.5, 5.8], "range": [1.4, 1.1, 1.0], "range_without_RPBE": [0.3, 0.2, 0.3]}}}, "in_rev-vdW-DF2": {"apart": {"Ir(cyclo[CH2CHCHCHCHCH])*": "Ir to 5 Ir; C to 1 Ir (×3)", "Ir*": "Ir to 5 Ir", "cyclo[CH2CHCHCHCHCH]*": "C to 1 Ir (×5)"}, "along_the_path": {"before": {"eV_against_the_top_on_the_structures_mesh": -0.3, "parting_Ir1–C6_Å": 2.14, "bonded": "Ir to 5 Ir; C to 1 Ir (×4)"}, "top": {"eV_against_the_top_on_the_structures_mesh": 0.0, "parting_Ir1–C6_Å": 2.53, "bonded": "Ir to 5 Ir; C to 1 Ir (×3); C to 2 Ir"}, "after": {"eV_against_the_top_on_the_structures_mesh": -0.9, "parting_Ir1–C6_Å": 3.92, "bonded": "Ir to 5 Ir; C to 1 Ir (×5)"}}, "at_the_top": {"bonds_to_the_slab_Å": {"Ir1–Ir(s)": [2.55, 2.59, 2.64, 2.69, 2.72], "C2–Ir(s)": [2.15], "C4–Ir(s)": [2.2], "C11–Ir(s)": [2.1], "C13–Ir(s)": [2.42, 2.47]}, "own_bonds_Å": {"C2–C4": 1.5, "C4–C6": 1.44, "C6–C8": 1.51, "C8–C11": 1.52, "C2–C13": 1.45, "C11–C13": 1.46}, "bader_charge_e": -0.2, "bader_charges_e": {"Ir1": -0.04, "C2": -0.09, "C4": -0.08, "C6": -0.11, "C8": 0.06, "C11": -0.09, "C13": -0.12}, "work_function_eV": {"clean": 5.53, "with_it": 4.48}, "d_band_centre_of_the_bonded_atoms_when_clean_eV": -2.08, "largest_move_of_a_slab_atom_Å": 0.13, "wavenumbers_cm-1": "152i 82 101 114 125 151 187 266 309 413 460 494 547 587 720 792 803 807 820 878 900 918 952 992 1024 1089 1103 1147 1227 1260 1302 1319 1338 1368 1401 2589 2826 2967 3007 3021 3031 3072", "structure_Å": "Ir1 0.00 0.00 0.75; C2 -0.59 4.81 1.90; H3 -1.27 5.41 2.52; C4 -1.06 3.43 1.55; H5 -2.14 3.27 1.61; C6 -0.22 2.28 1.81; H7 -0.81 1.37 2.12; C8 1.08 2.54 2.53; H9 1.80 1.71 2.40; H10 0.84 2.58 3.62; C11 1.73 3.86 2.13; H12 2.68 4.05 2.63; C13 0.84 5.01 2.07; H14 1.19 5.97 2.46; Ir(s) -0.95 0.86 -1.45; Ir(s) 1.24 -0.92 -1.32; Ir(s) 1.56 1.64 -0.70; Ir(s) -2.36 -0.93 0.03; Ir(s) -0.27 -2.61 0.05; Ir(s) -0.31 5.92 0.08; Ir(s) -0.60 3.36 -0.60; Ir(s) 1.93 4.20 0.06"}}, "run_times": ["a search for a fragment's poses with the learned potential PET-MAD (86 atoms): 810 s on 16 vCPUs (AMD EPYC).", "a search for a step's saddles with the learned potential PET-MAD (86 atoms): 1,847 s on 16 vCPUs (AMD EPYC).", "rev-vdW-DF2 search for a saddle and its ends in our DFT code, with the learned potential PET-MAD choosing the steps (86 atoms): 4,232 s on 16 vCPUs (Intel Xeon).", "rev-vdW-DF2 relaxation of a slab in our DFT code (72 atoms): 37 s on 16 vCPUs (AMD EPYC).", "rev-vdW-DF2 single point on a slab in our DFT code, with a search for lower electronic states, 3 runs (72 to 86 atoms): 23 to 867 s each on 16 vCPUs (AMD EPYC).", "r²SCAN+rVV10 single point on a slab in our DFT code, with a search for lower electronic states, 2 runs (72 to 86 atoms): 120 to 162 s each on 16 vCPUs (AMD EPYC).", "optB88-vdW single point on a slab in our DFT code, with a search for lower electronic states, 2 runs (72 to 86 atoms): 48 to 67 s each on 16 vCPUs (AMD EPYC).", "RPBE single point on a slab in our DFT code, with a search for lower electronic states, 2 runs (72 to 86 atoms): 37 to 101 s each on 16 vCPUs (AMD EPYC, Intel Xeon).", "searches for saddles and their ends with a learned potential, and not DFT (86 atoms): 27 s on one shared H100.", "rev-vdW-DF2 force constants of an adsorbate by finite differences in our DFT code, 3 runs (86 atoms): 505 to 1,970 s each on 16 vCPUs (AMD EPYC, Intel Xeon)."]}